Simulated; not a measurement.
{"material": "amorphous Nb₀.₆Si₀.₄O₂.₃ on GaN", "family": "amorphous insulators on GaN and silicon carbide", "design": {"channel": "GaN", "host": "Nb", "guest": "Si", "share": 0.4, "nitrogen": 0}, "what": "one periodic stack of amorphous Nb₀.₆Si₀.₄O₂.₃ and GaN(0001), with two interfaces", "formula": "Ga120Nb20H18N120O85Si13", "method": "Quenched from the melt with the learned potential PET-MAD, and partly relaxed in r²SCAN with the channel's inner planes held. The barriers use this stack's line-up, HSE06 edges for the channel, and dielectric-dependent PBE0 edges for the vibrating glass. The channel is two mirrored halves, whose backs are capped with hydrogen and face each other across a gap.", "check_against_measurements": {"summary": "Barriers for holes were compared with 18 photoemission values from three groups, mostly of simple oxides on GaN. A change of insulator within one group's values was 0.63 eV off, against 1.03 eV for predicting no change, but among the metal oxides alone it was hardly better than predicting no change. Barriers for electrons failed the same check (1.6 eV off, no better than no change), and oxynitrides, the interface's own dipole and the other properties are unchecked.", "properties": {"barrier for holes": {"bar": "missed, with an error in a change of 0.63 eV, where 0.5 was allowed and predicting no change gives 1.03", "least_change_taken_as_resolved": "0.65 eV"}}, "failed": {"barrier for electrons": "an error in a change of 1.63 eV, against a bar of 0.50 and 1.60 for predicting no change"}}, "known_limit": "Against 12 measured cases on GaN and SiC, ten of this method's conduction edges were within about 0.8 eV, as often high as low. MgO's was about 3 eV too low, and that of an oxide of Al and Ti 1.5 eV too high. So a change in the barrier for electrons between insulators was no better than predicting none.", "caveats": ["By our own rule, a cell is partly crystallised if its cations' strongest Bragg peak is over half a perfect crystal's. Glassy ones have 0.15 to 0.4 of it, and some lie between.", "The hybrid's gaps of these glasses can miss those of real films by about 2 eV either way. Silica's is 9.9 eV against a measured 8.9 (Afanas'ev and Stesmans, 2000), and MgO's barriers on GaN are 2.3 eV for holes and 0.1 for electrons, against a measured 1.2 and 2.8 (Supardan and colleagues, 2019)."], "quench_ps": 13.8, "partly_crystallised": false, "strongest_bragg_peak_of_the_cations": 0.277, "barriers_ev": {"electrons": 0.792, "holes": 2.191}, "r2scan_gap_at_one_k_point_ev": 2.389, "largest_force_left_ev_angstrom": 0.052, "structure_from_learned_potential": {"lattice_angstrom": [[9.567, 5.524, 0.0], [-9.567, 5.524, 0.0], [0.0, 0.0, 48.707]], "sites_fractional": [["Ga", 0.0026, 0.5042, 0.5768], ["Ga", 0.1612, 0.8363, 0.5754], ["Ga", 0.9935, 0.0002, 0.5749], ["Ga", 0.1657, 0.3335, 0.5772], ["Ga", 0.3322, 0.666, 0.5736], ["Ga", 0.3234, 0.163, 0.5783], ["Ga", 0.4971, 0.4989, 0.5717], ["Ga", 0.6644, 0.8323, 0.5766], ["Ga", 0.4789, 0.9824, 0.5775], ["Ga", 0.6602, 0.3262, 0.5767], ["Ga", 0.8299, 0.6649, 0.5758], ["Ga", 0.8324, 0.172, 0.5759], ["N", 0.1665, 0.6711, 0.5619], ["N", 0.3272, 0.002, 0.5626], ["N", 0.1623, 0.1677, 0.5628], ["N", 0.3293, 0.4979, 0.5611], ["N", 0.5002, 0.8314, 0.5626], ["N", 0.4938, 0.3277, 0.5638], ["N", 0.6656, 0.6677, 0.562], ["N", 0.8276, 0.0015, 0.5635], ["N", 0.654, 0.1549, 0.5639], ["N", 0.83, 0.4961, 0.5641], ["N", 0.9927, 0.831, 0.5621], ["N", 0.0025, 0.3382, 0.563], ["Ga", 0.1664, 0.6674, 0.5224], ["Ga", 0.333, 0.0007, 0.5229], ["Ga", 0.167, 0.1675, 0.5231], ["Ga", 0.3317, 0.4991, 0.5219], ["Ga", 0.5006, 0.8338, 0.5227], ["Ga", 0.4988, 0.3309, 0.5231], ["Ga", 0.6674, 0.6678, 0.5223], ["Ga", 0.8325, 0.0003, 0.5231], ["Ga", 0.6644, 0.1643, 0.5236], ["Ga", 0.8332, 0.4994, 0.5234], ["Ga", 0.9993, 0.8329, 0.5225], ["Ga", 0.0013, 0.3345, 0.5231], ["N", 0.0, 0.5, 0.5096], ["N", 0.1667, 0.8333, 0.5096], ["N", 0.0, 0.0, 0.5096], ["N", 0.1667, 0.3333, 0.5096], ["N", 0.3333, 0.6667, 0.5096], ["N", 0.3333, 0.1667, 0.5096], ["N", 0.5, 0.5, 0.5096], ["N", 0.6667, 0.8333, 0.5096], ["N", 0.5, 0.0, 0.5096], ["N", 0.6667, 0.3333, 0.5096], ["N", 0.8333, 0.6667, 0.5096], ["N", 0.8333, 0.1667, 0.5096], ["Ga", 0.0, 0.5, 0.4694], ["Ga", 0.1667, 0.8333, 0.4694], ["Ga", 0.0, 0.0, 0.4694], ["Ga", 0.1667, 0.3333, 0.4694], ["Ga", 0.3333, 0.6667, 0.4694], ["Ga", 0.3333, 0.1667, 0.4694], ["Ga", 0.5, 0.5, 0.4694], ["Ga", 0.6667, 0.8333, 0.4694], ["Ga", 0.5, 0.0, 0.4694], ["Ga", 0.6667, 0.3333, 0.4694], ["Ga", 0.8333, 0.6667, 0.4694], ["Ga", 0.8333, 0.1667, 0.4694], ["N", 0.1667, 0.6667, 0.4563], ["N", 0.3333, 1.0, 0.4563], ["N", 0.1667, 0.1667, 0.4563], ["N", 0.3333, 0.5, 0.4563], ["N", 0.5, 0.8333, 0.4563], ["N", 0.5, 0.3333, 0.4563], ["N", 0.6667, 0.6667, 0.4563], ["N", 0.8333, 1.0, 0.4563], ["N", 0.6667, 0.1667, 0.4563], ["N", 0.8333, 0.5, 0.4563], ["N", 0.0, 0.8333, 0.4563], ["N", 1.0, 0.3333, 0.4563], ["Ga", 0.1667, 0.6667, 0.4161], ["Ga", 0.3333, 1.0, 0.4161], ["Ga", 0.1667, 0.1667, 0.4161], ["Ga", 0.3333, 0.5, 0.4161], ["Ga", 0.5, 0.8333, 0.4161], ["Ga", 0.5, 0.3333, 0.4161], ["Ga", 0.6667, 0.6667, 0.4161], ["Ga", 0.8333, 1.0, 0.4161], ["Ga", 0.6667, 0.1667, 0.4161], ["Ga", 0.8333, 0.5, 0.4161], ["Ga", 0.0, 0.8333, 0.4161], ["Ga", 1.0, 0.3333, 0.4161], ["N", 0.0, 0.5, 0.4029], ["N", 0.1667, 0.8333, 0.4029], ["N", 0.0, 0.0, 0.4029], ["N", 0.1667, 0.3333, 0.4029], ["N", 0.3333, 0.6667, 0.4029], ["N", 0.3333, 0.1667, 0.4029], ["N", 0.5, 0.5, 0.4029], ["N", 0.6667, 0.8333, 0.4029], ["N", 0.5, 0.0, 0.4029], ["N", 0.6667, 0.3333, 0.4029], ["N", 0.8333, 0.6667, 0.4029], ["N", 0.8333, 0.1667, 0.4029], ["Ga", 0.0, 0.5, 0.3628], ["Ga", 0.1667, 0.8333, 0.3628], ["Ga", 0.0, 0.0, 0.3628], ["Ga", 0.1667, 0.3333, 0.3628], ["Ga", 0.3333, 0.6667, 0.3628], ["Ga", 0.3333, 0.1667, 0.3628], ["Ga", 0.5, 0.5, 0.3628], ["Ga", 0.6667, 0.8333, 0.3628], ["Ga", 0.5, 0.0, 0.3628], ["Ga", 0.6667, 0.3333, 0.3628], ["Ga", 0.8333, 0.6667, 0.3628], ["Ga", 0.8333, 0.1667, 0.3628], ["N", 0.1667, 0.6667, 0.3496], ["N", 0.3333, 1.0, 0.3496], ["N", 0.1667, 0.1667, 0.3496], ["N", 0.3333, 0.5, 0.3496], ["N", 0.5, 0.8333, 0.3496], ["N", 0.5, 0.3333, 0.3496], ["N", 0.6667, 0.6667, 0.3496], ["N", 0.8333, 1.0, 0.3496], ["N", 0.6667, 0.1667, 0.3496], ["N", 0.8333, 0.5, 0.3496], ["N", 0.0, 0.8333, 0.3496], ["N", 1.0, 0.3333, 0.3496], ["H", 0.3333, 1.0, 0.3287], ["H", 0.1667, 0.1667, 0.3287], ["H", 0.3333, 0.5, 0.3287], ["H", 0.5, 0.8333, 0.3287], ["H", 0.6667, 0.6667, 0.3287], ["H", 0.6667, 0.1667, 0.3287], ["H", 0.8333, 0.5, 0.3287], ["H", 0.0, 0.8333, 0.3287], ["H", 1.0, 0.3333, 0.3287], ["Ga", 0.0033, 0.5046, 0.0025], ["Ga", 0.1654, 0.8335, 0.0005], ["Ga", 0.9981, 0.0005, 0.0053], ["Ga", 0.1731, 0.3395, 0.0016], ["Ga", 0.3355, 0.6695, 0.0016], ["Ga", 0.3376, 0.1734, 0.9996], ["Ga", 0.5151, 0.5182, 0.9962], ["Ga", 0.6672, 0.8429, 0.9999], ["Ga", 0.5011, 0.0096, 0.9995], ["Ga", 0.6704, 0.3476, 0.9965], ["Ga", 0.8231, 0.673, 0.998], ["Ga", 0.8389, 0.1789, 0.9987], ["N", 0.1696, 0.6699, 0.0145], ["N", 0.329, 0.0026, 0.0131], ["N", 0.1665, 0.1681, 0.0133], ["N", 0.3418, 0.5055, 0.0129], ["N", 0.4985, 0.8408, 0.0134], ["N", 0.5029, 0.3402, 0.0122], ["N", 0.6685, 0.6819, 0.0148], ["N", 0.8354, 0.0094, 0.0125], ["N", 0.6709, 0.1762, 0.0119], ["N", 0.8382, 0.5102, 0.0118], ["N", 0.999, 0.8341, 0.0131], ["N", 0.0047, 0.3398, 0.0147], ["Ga", 0.1673, 0.6669, 0.054], ["Ga", 0.333, 0.0005, 0.053], ["Ga", 0.1681, 0.1677, 0.0538], ["Ga", 0.3362, 0.5013, 0.0529], ["Ga", 0.4999, 0.8346, 0.0532], ["Ga", 0.5016, 0.3352, 0.0521], ["Ga", 0.6662, 0.6677, 0.0534], ["Ga", 0.832, 0.001, 0.0534], ["Ga", 0.6675, 0.1686, 0.0521], ["Ga", 0.8328, 0.5008, 0.0525], ["Ga", 0.9993, 0.8315, 0.0535], ["Ga", 0.0003, 0.3337, 0.0538], ["N", 0.0, 0.5, 0.0665], ["N", 0.1667, 0.8333, 0.0665], ["N", 0.0, 0.0, 0.0665], ["N", 0.1667, 0.3333, 0.0665], ["N", 0.3333, 0.6667, 0.0665], ["N", 0.3333, 0.1667, 0.0665], ["N", 0.5, 0.5, 0.0665], ["N", 0.6667, 0.8333, 0.0665], ["N", 0.5, 0.0, 0.0665], ["N", 0.6667, 0.3333, 0.0665], ["N", 0.8333, 0.6667, 0.0665], ["N", 0.8333, 0.1667, 0.0665], ["Ga", 0.0, 0.5, 0.1066], ["Ga", 0.1667, 0.8333, 0.1066], ["Ga", 0.0, 0.0, 0.1066], ["Ga", 0.1667, 0.3333, 0.1066], ["Ga", 0.3333, 0.6667, 0.1066], ["Ga", 0.3333, 0.1667, 0.1066], ["Ga", 0.5, 0.5, 0.1066], ["Ga", 0.6667, 0.8333, 0.1066], ["Ga", 0.5, 0.0, 0.1066], ["Ga", 0.6667, 0.3333, 0.1066], ["Ga", 0.8333, 0.6667, 0.1066], ["Ga", 0.8333, 0.1667, 0.1066], ["N", 0.1667, 0.6667, 0.1198], ["N", 0.3333, 1.0, 0.1198], ["N", 0.1667, 0.1667, 0.1198], ["N", 0.3333, 0.5, 0.1198], ["N", 0.5, 0.8333, 0.1198], ["N", 0.5, 0.3333, 0.1198], ["N", 0.6667, 0.6667, 0.1198], ["N", 0.8333, 1.0, 0.1198], ["N", 0.6667, 0.1667, 0.1198], ["N", 0.8333, 0.5, 0.1198], ["N", 0.0, 0.8333, 0.1198], ["N", 1.0, 0.3333, 0.1198], ["Ga", 0.1667, 0.6667, 0.16], ["Ga", 0.3333, 1.0, 0.16], ["Ga", 0.1667, 0.1667, 0.16], ["Ga", 0.3333, 0.5, 0.16], ["Ga", 0.5, 0.8333, 0.16], ["Ga", 0.5, 0.3333, 0.16], ["Ga", 0.6667, 0.6667, 0.16], ["Ga", 0.8333, 1.0, 0.16], ["Ga", 0.6667, 0.1667, 0.16], ["Ga", 0.8333, 0.5, 0.16], ["Ga", 0.0, 0.8333, 0.16], ["Ga", 1.0, 0.3333, 0.16], ["N", 0.0, 0.5, 0.1731], ["N", 0.1667, 0.8333, 0.1731], ["N", 0.0, 0.0, 0.1731], ["N", 0.1667, 0.3333, 0.1731], ["N", 0.3333, 0.6667, 0.1731], ["N", 0.3333, 0.1667, 0.1731], ["N", 0.5, 0.5, 0.1731], ["N", 0.6667, 0.8333, 0.1731], ["N", 0.5, 0.0, 0.1731], ["N", 0.6667, 0.3333, 0.1731], ["N", 0.8333, 0.6667, 0.1731], ["N", 0.8333, 0.1667, 0.1731], ["Ga", 0.0, 0.5, 0.2133], ["Ga", 0.1667, 0.8333, 0.2133], ["Ga", 0.0, 0.0, 0.2133], ["Ga", 0.1667, 0.3333, 0.2133], ["Ga", 0.3333, 0.6667, 0.2133], ["Ga", 0.3333, 0.1667, 0.2133], ["Ga", 0.5, 0.5, 0.2133], ["Ga", 0.6667, 0.8333, 0.2133], ["Ga", 0.5, 0.0, 0.2133], ["Ga", 0.6667, 0.3333, 0.2133], ["Ga", 0.8333, 0.6667, 0.2133], ["Ga", 0.8333, 0.1667, 0.2133], ["N", 0.1667, 0.6667, 0.2264], ["N", 0.3333, 1.0, 0.2264], ["N", 0.1667, 0.1667, 0.2264], ["N", 0.3333, 0.5, 0.2264], ["N", 0.5, 0.8333, 0.2264], ["N", 0.5, 0.3333, 0.2264], ["N", 0.6667, 0.6667, 0.2264], ["N", 0.8333, 1.0, 0.2264], ["N", 0.6667, 0.1667, 0.2264], ["N", 0.8333, 0.5, 0.2264], ["N", 0.0, 0.8333, 0.2264], ["N", 1.0, 0.3333, 0.2264], ["H", 0.3333, 1.0, 0.2474], ["H", 0.1667, 0.1667, 0.2474], ["H", 0.3333, 0.5, 0.2474], ["H", 0.5, 0.8333, 0.2474], ["H", 0.6667, 0.6667, 0.2474], ["H", 0.6667, 0.1667, 0.2474], ["H", 0.8333, 0.5, 0.2474], ["H", 0.0, 0.8333, 0.2474], ["H", 1.0, 0.3333, 0.2474], ["O", 0.7089, 0.9615, 0.788], ["Nb", 0.2393, 0.6377, 0.7906], ["Si", 0.3406, 0.4991, 0.6243], ["Nb", 0.913, 0.2596, 0.887], ["O", 0.8301, 0.2412, 0.8035], ["O", 0.791, 0.6576, 0.6135], ["O", 0.1587, 0.9541, 0.83], ["O", 0.827, 0.3406, 0.7498], ["O", 0.5017, 0.8306, 0.6742], ["O", 0.711, 0.3289, 0.9591], ["Si", 0.1277, 0.9914, 0.6247], ["Si", 0.1621, 0.6676, 0.9509], ["O", 0.6376, 0.902, 0.8473], ["O", 0.0851, 0.0757, 0.938], ["O", 0.6494, 0.4889, 0.6581], ["O", 0.297, 0.2604, 0.9113], ["O", 0.0571, 0.3666, 0.9188], ["O", 0.2669, 0.6956, 0.7126], ["O", 0.6199, 0.0563, 0.6325], ["Nb", 0.6342, 0.5381, 0.7808], ["O", 0.6637, 0.5245, 0.9723], ["O", 0.2578, 0.5057, 0.8179], ["O", 0.8011, 0.1828, 0.8567], ["O", 0.5547, 0.4603, 0.9171], ["O", 0.2476, 0.7687, 0.8207], ["Nb", 0.0594, 0.041, 0.8454], ["O", 0.5545, 0.0379, 0.82], ["O", 0.2095, 0.356, 0.6146], ["O", 0.0874, 0.981, 0.8816], ["O", 0.9286, 0.0662, 0.8239], ["O", 0.7849, 0.3082, 0.6581], ["Nb", 0.7597, 0.0681, 0.8226], ["O", 0.225, 0.8272, 0.6623], ["O", 0.6437, 0.9141, 0.9653], ["O", 0.0757, 0.4243, 0.8694], ["O", 0.4895, 0.4827, 0.755], ["O", 0.5413, 0.1834, 0.9165], ["O", 0.2118, 0.221, 0.8308], ["Nb", 0.081, 0.832, 0.6816], ["O", 0.6525, 0.8128, 0.6152], ["O", 0.1666, 0.6601, 0.9178], ["O", 0.4191, 0.5521, 0.6543], ["O", 0.7146, 0.4368, 0.7956], ["O", 0.669, 0.709, 0.7949], ["O", 0.1883, 0.8792, 0.7151], ["O", 0.0223, 0.1527, 0.8749], ["Nb", 0.9702, 0.0186, 0.907], ["Nb", 0.6886, 0.3703, 0.9246], ["O", 0.8581, 0.2345, 0.6113], ["O", 0.3355, 0.2178, 0.9636], ["Nb", 0.359, 0.6547, 0.6836], ["O", 0.8282, 0.7914, 0.9661], ["O", 0.4057, 0.5594, 0.7117], ["O", 0.2781, 0.1159, 0.6149], ["O", 0.4856, 0.5139, 0.6099], ["O", 0.8476, 0.0914, 0.9103], ["O", 0.4742, 0.0468, 0.9645], ["Nb", 0.6486, 0.6374, 0.6357], ["O", 0.7799, 0.6099, 0.7528], ["Si", 0.598, 0.8014, 0.7836], ["O", 0.7863, 0.4795, 0.7077], ["Si", 0.4289, 0.5838, 0.7441], ["Si", 0.1862, 0.7499, 0.7325], ["O", 0.1231, 0.7749, 0.9643], ["Si", 0.4054, 0.4208, 0.9032], ["O", 0.9967, 0.9971, 0.6121], ["O", 0.3564, 0.8628, 0.6071], ["O", 0.4844, 0.4418, 0.8097], ["O", 0.891, 0.8431, 0.8469], ["O", 0.4558, 0.9025, 0.9218], ["O", 0.0707, 0.7293, 0.8625], ["Si", 0.8734, 0.6231, 0.7264], ["Nb", 0.9024, 0.7329, 0.8742], ["O", 0.2504, 0.772, 0.7631], ["Si", 0.7286, 0.2239, 0.6283], ["Nb", 0.2116, 0.7225, 0.6287], ["Si", 0.2577, 0.1462, 0.9358], ["O", 0.8179, 0.0467, 0.666], ["O", 0.02, 0.6335, 0.7356], ["Nb", 0.3389, 0.4082, 0.8324], ["O", 0.9132, 0.7528, 0.7058], ["O", 0.6207, 0.7495, 0.9184], ["Nb", 0.8542, 0.3932, 0.7833], ["O", 0.3497, 0.9283, 0.8598], ["O", 0.4578, 0.7623, 0.8023], ["O", 0.4017, 0.4334, 0.8694], ["O", 0.0467, 0.5356, 0.7907], ["O", 0.3461, 0.5261, 0.9122], ["O", 0.3245, 0.6287, 0.6118], ["O", 0.0451, 0.5055, 0.9625], ["Si", 0.4403, 0.0357, 0.9324], ["O", 0.2125, 0.5943, 0.6592], ["O", 0.7052, 0.7661, 0.6628], ["Si", 0.0386, 0.3505, 0.9516], ["Nb", 0.5142, 0.7874, 0.9419], ["O", 0.1177, 0.8414, 0.6141], ["Nb", 0.6688, 0.9269, 0.6502], ["Si", 0.1985, 0.846, 0.8442], ["O", 0.8145, 0.3458, 0.9025], ["Nb", 0.2167, 0.5613, 0.8918], ["O", 0.6562, 0.3039, 0.6139], ["O", 0.5466, 0.7451, 0.7525], ["O", 0.1752, 0.3592, 0.9646], ["O", 0.9657, 0.6403, 0.6639], ["O", 0.8113, 0.5766, 0.9268], ["O", 0.3165, 0.6968, 0.9626], ["Nb", 0.799, 0.4754, 0.6698], ["O", 0.0536, 0.5766, 0.6124], ["O", 0.8643, 0.8187, 0.908], ["O", 0.2926, 0.5506, 0.7625], ["O", 0.3391, 0.6824, 0.8674], ["Nb", 0.708, 0.6595, 0.9411], ["O", 0.0962, 0.9739, 0.6587], ["O", 0.5225, 0.6357, 0.9636], ["Nb", 0.4611, 0.8738, 0.8381], ["O", 0.2863, 0.02, 0.9274], ["O", 0.7614, 0.5699, 0.8681], ["O", 0.8951, 0.2238, 0.9629]]}, "structure_after_r2scan": {"lattice_angstrom": [[9.567, 5.524, 0.0], [-9.567, 5.524, 0.0], [0.0, 0.0, 48.707]], "sites_fractional": [["Ga", 0.0042, 0.5038, 0.5769], ["Ga", 0.1627, 0.8346, 0.5758], ["Ga", 0.996, 0.9988, 0.5761], ["Ga", 0.1675, 0.3323, 0.5772], ["Ga", 0.334, 0.6645, 0.5734], ["Ga", 0.3246, 0.1609, 0.5787], ["Ga", 0.4988, 0.4979, 0.5716], ["Ga", 0.6653, 0.8313, 0.5772], ["Ga", 0.4808, 0.9813, 0.5776], ["Ga", 0.6619, 0.3242, 0.5769], ["Ga", 0.8309, 0.664, 0.5758], ["Ga", 0.8334, 0.1701, 0.5761], ["N", 0.1684, 0.6704, 0.5621], ["N", 0.3285, 0.0, 0.5628], ["N", 0.1637, 0.1661, 0.5632], ["N", 0.3307, 0.4965, 0.561], ["N", 0.5017, 0.8303, 0.5626], ["N", 0.4953, 0.3262, 0.564], ["N", 0.6668, 0.6674, 0.5621], ["N", 0.83, 0.9999, 0.564], ["N", 0.6558, 0.1535, 0.5639], ["N", 0.8313, 0.4953, 0.5642], ["N", 0.9948, 0.8303, 0.5625], ["N", 0.0037, 0.3372, 0.5634], ["Ga", 0.1666, 0.6675, 0.5225], ["Ga", 0.3331, 0.0005, 0.523], ["Ga", 0.1669, 0.1671, 0.5233], ["Ga", 0.3318, 0.4989, 0.5218], ["Ga", 0.5011, 0.8339, 0.5227], ["Ga", 0.4988, 0.3305, 0.5232], ["Ga", 0.6677, 0.6681, 0.5223], ["Ga", 0.8329, 0.0, 0.5234], ["Ga", 0.6646, 0.164, 0.5236], ["Ga", 0.8334, 0.4994, 0.5234], ["Ga", 0.9995, 0.8331, 0.5227], ["Ga", 0.0015, 0.3345, 0.5232], ["N", 0.0, 0.5, 0.5096], ["N", 0.1667, 0.8333, 0.5096], ["N", 0.0, 0.0, 0.5096], ["N", 0.1667, 0.3333, 0.5096], ["N", 0.3333, 0.6667, 0.5096], ["N", 0.3333, 0.1667, 0.5096], ["N", 0.5, 0.5, 0.5096], ["N", 0.6667, 0.8333, 0.5096], ["N", 0.5, 0.0, 0.5096], ["N", 0.6667, 0.3333, 0.5096], ["N", 0.8333, 0.6667, 0.5096], ["N", 0.8333, 0.1667, 0.5096], ["Ga", 0.0, 0.5, 0.4694], ["Ga", 0.1667, 0.8333, 0.4694], ["Ga", 0.0, 0.0, 0.4694], ["Ga", 0.1667, 0.3333, 0.4694], ["Ga", 0.3333, 0.6667, 0.4694], ["Ga", 0.3333, 0.1667, 0.4694], ["Ga", 0.5, 0.5, 0.4694], ["Ga", 0.6667, 0.8333, 0.4694], ["Ga", 0.5, 0.0, 0.4694], ["Ga", 0.6667, 0.3333, 0.4694], ["Ga", 0.8333, 0.6667, 0.4694], ["Ga", 0.8333, 0.1667, 0.4694], ["N", 0.1667, 0.6667, 0.4563], ["N", 0.3333, 1.0, 0.4563], ["N", 0.1667, 0.1667, 0.4563], ["N", 0.3333, 0.5, 0.4563], ["N", 0.5, 0.8333, 0.4563], ["N", 0.5, 0.3333, 0.4563], ["N", 0.6667, 0.6667, 0.4563], ["N", 0.8333, 1.0, 0.4563], ["N", 0.6667, 0.1667, 0.4563], ["N", 0.8333, 0.5, 0.4563], ["N", 0.0, 0.8333, 0.4563], ["N", 1.0, 0.3333, 0.4563], ["Ga", 0.1667, 0.6667, 0.4161], ["Ga", 0.3333, 1.0, 0.4161], ["Ga", 0.1667, 0.1667, 0.4161], ["Ga", 0.3333, 0.5, 0.4161], ["Ga", 0.5, 0.8333, 0.4161], ["Ga", 0.5, 0.3333, 0.4161], ["Ga", 0.6667, 0.6667, 0.4161], ["Ga", 0.8333, 1.0, 0.4161], ["Ga", 0.6667, 0.1667, 0.4161], ["Ga", 0.8333, 0.5, 0.4161], ["Ga", 0.0, 0.8333, 0.4161], ["Ga", 1.0, 0.3333, 0.4161], ["N", 0.0, 0.5, 0.4029], ["N", 0.1667, 0.8333, 0.4029], ["N", 0.0, 0.0, 0.4029], ["N", 0.1667, 0.3333, 0.4029], ["N", 0.3333, 0.6667, 0.4029], ["N", 0.3333, 0.1667, 0.4029], ["N", 0.5, 0.5, 0.4029], ["N", 0.6667, 0.8333, 0.4029], ["N", 0.5, 0.0, 0.4029], ["N", 0.6667, 0.3333, 0.4029], ["N", 0.8333, 0.6667, 0.4029], ["N", 0.8333, 0.1667, 0.4029], ["Ga", 0.0, 0.5, 0.3628], ["Ga", 0.1667, 0.8333, 0.3628], ["Ga", 0.0, 0.0, 0.3628], ["Ga", 0.1667, 0.3333, 0.3628], ["Ga", 0.3333, 0.6667, 0.3628], ["Ga", 0.3333, 0.1667, 0.3628], ["Ga", 0.5, 0.5, 0.3628], ["Ga", 0.6667, 0.8333, 0.3628], ["Ga", 0.5, 0.0, 0.3628], ["Ga", 0.6667, 0.3333, 0.3628], ["Ga", 0.8333, 0.6667, 0.3628], ["Ga", 0.8333, 0.1667, 0.3628], ["N", 0.1667, 0.6667, 0.3496], ["N", 0.3333, 1.0, 0.3496], ["N", 0.1667, 0.1667, 0.3496], ["N", 0.3333, 0.5, 0.3496], ["N", 0.5, 0.8333, 0.3496], ["N", 0.5, 0.3333, 0.3496], ["N", 0.6667, 0.6667, 0.3496], ["N", 0.8333, 1.0, 0.3496], ["N", 0.6667, 0.1667, 0.3496], ["N", 0.8333, 0.5, 0.3496], ["N", 0.0, 0.8333, 0.3496], ["N", 1.0, 0.3333, 0.3496], ["H", 0.3333, 1.0, 0.3287], ["H", 0.1667, 0.1667, 0.3287], ["H", 0.3333, 0.5, 0.3287], ["H", 0.5, 0.8333, 0.3287], ["H", 0.6667, 0.6667, 0.3287], ["H", 0.6667, 0.1667, 0.3287], ["H", 0.8333, 0.5, 0.3287], ["H", 0.0, 0.8333, 0.3287], ["H", 1.0, 0.3333, 0.3287], ["Ga", 0.0044, 0.4996, 0.0026], ["Ga", 0.1655, 0.8273, 0.9995], ["Ga", 0.0009, 0.9996, 0.0047], ["Ga", 0.1737, 0.3363, 0.0022], ["Ga", 0.3365, 0.6667, 0.0023], ["Ga", 0.3366, 0.1687, 0.9998], ["Ga", 0.5132, 0.51, 0.9962], ["Ga", 0.6683, 0.8393, 0.0009], ["Ga", 0.5017, 0.0059, 0.9995], ["Ga", 0.6708, 0.3467, 0.9947], ["Ga", 0.8264, 0.6689, 0.9977], ["Ga", 0.8376, 0.1742, 0.9994], ["N", 0.17, 0.666, 0.0145], ["N", 0.3295, 0.9977, 0.0125], ["N", 0.1683, 0.1657, 0.0136], ["N", 0.3419, 0.5028, 0.0132], ["N", 0.5001, 0.838, 0.0135], ["N", 0.5022, 0.3363, 0.0119], ["N", 0.6691, 0.6754, 0.0139], ["N", 0.8365, 0.0055, 0.0128], ["N", 0.6701, 0.1743, 0.0116], ["N", 0.8395, 0.5059, 0.0116], ["N", 0.0012, 0.8323, 0.0124], ["N", 0.0046, 0.3354, 0.0149], ["Ga", 0.1672, 0.6666, 0.0541], ["Ga", 0.3328, 0.9996, 0.0527], ["Ga", 0.1682, 0.1673, 0.0539], ["Ga", 0.336, 0.5007, 0.0531], ["Ga", 0.4999, 0.8345, 0.0534], ["Ga", 0.5015, 0.3348, 0.052], ["Ga", 0.6662, 0.6668, 0.0531], ["Ga", 0.8326, 0.0009, 0.0536], ["Ga", 0.6671, 0.1688, 0.052], ["Ga", 0.8327, 0.5, 0.0523], ["Ga", 0.9998, 0.8313, 0.0532], ["Ga", 0.0003, 0.3334, 0.054], ["N", 0.0, 0.5, 0.0665], ["N", 0.1667, 0.8333, 0.0665], ["N", 0.0, 0.0, 0.0665], ["N", 0.1667, 0.3333, 0.0665], ["N", 0.3333, 0.6667, 0.0665], ["N", 0.3333, 0.1667, 0.0665], ["N", 0.5, 0.5, 0.0665], ["N", 0.6667, 0.8333, 0.0665], ["N", 0.5, 0.0, 0.0665], ["N", 0.6667, 0.3333, 0.0665], ["N", 0.8333, 0.6667, 0.0665], ["N", 0.8333, 0.1667, 0.0665], ["Ga", 0.0, 0.5, 0.1066], ["Ga", 0.1667, 0.8333, 0.1066], ["Ga", 0.0, 0.0, 0.1066], ["Ga", 0.1667, 0.3333, 0.1066], ["Ga", 0.3333, 0.6667, 0.1066], ["Ga", 0.3333, 0.1667, 0.1066], ["Ga", 0.5, 0.5, 0.1066], ["Ga", 0.6667, 0.8333, 0.1066], ["Ga", 0.5, 0.0, 0.1066], ["Ga", 0.6667, 0.3333, 0.1066], ["Ga", 0.8333, 0.6667, 0.1066], ["Ga", 0.8333, 0.1667, 0.1066], ["N", 0.1667, 0.6667, 0.1198], ["N", 0.3333, 1.0, 0.1198], ["N", 0.1667, 0.1667, 0.1198], ["N", 0.3333, 0.5, 0.1198], ["N", 0.5, 0.8333, 0.1198], ["N", 0.5, 0.3333, 0.1198], ["N", 0.6667, 0.6667, 0.1198], ["N", 0.8333, 1.0, 0.1198], ["N", 0.6667, 0.1667, 0.1198], ["N", 0.8333, 0.5, 0.1198], ["N", 0.0, 0.8333, 0.1198], ["N", 1.0, 0.3333, 0.1198], ["Ga", 0.1667, 0.6667, 0.16], ["Ga", 0.3333, 1.0, 0.16], ["Ga", 0.1667, 0.1667, 0.16], ["Ga", 0.3333, 0.5, 0.16], ["Ga", 0.5, 0.8333, 0.16], ["Ga", 0.5, 0.3333, 0.16], ["Ga", 0.6667, 0.6667, 0.16], ["Ga", 0.8333, 1.0, 0.16], ["Ga", 0.6667, 0.1667, 0.16], ["Ga", 0.8333, 0.5, 0.16], ["Ga", 0.0, 0.8333, 0.16], ["Ga", 1.0, 0.3333, 0.16], ["N", 0.0, 0.5, 0.1731], ["N", 0.1667, 0.8333, 0.1731], ["N", 0.0, 0.0, 0.1731], ["N", 0.1667, 0.3333, 0.1731], ["N", 0.3333, 0.6667, 0.1731], ["N", 0.3333, 0.1667, 0.1731], ["N", 0.5, 0.5, 0.1731], ["N", 0.6667, 0.8333, 0.1731], ["N", 0.5, 0.0, 0.1731], ["N", 0.6667, 0.3333, 0.1731], ["N", 0.8333, 0.6667, 0.1731], ["N", 0.8333, 0.1667, 0.1731], ["Ga", 0.0, 0.5, 0.2133], ["Ga", 0.1667, 0.8333, 0.2133], ["Ga", 0.0, 0.0, 0.2133], ["Ga", 0.1667, 0.3333, 0.2133], ["Ga", 0.3333, 0.6667, 0.2133], ["Ga", 0.3333, 0.1667, 0.2133], ["Ga", 0.5, 0.5, 0.2133], ["Ga", 0.6667, 0.8333, 0.2133], ["Ga", 0.5, 0.0, 0.2133], ["Ga", 0.6667, 0.3333, 0.2133], ["Ga", 0.8333, 0.6667, 0.2133], ["Ga", 0.8333, 0.1667, 0.2133], ["N", 0.1667, 0.6667, 0.2264], ["N", 0.3333, 1.0, 0.2264], ["N", 0.1667, 0.1667, 0.2264], ["N", 0.3333, 0.5, 0.2264], ["N", 0.5, 0.8333, 0.2264], ["N", 0.5, 0.3333, 0.2264], ["N", 0.6667, 0.6667, 0.2264], ["N", 0.8333, 1.0, 0.2264], ["N", 0.6667, 0.1667, 0.2264], ["N", 0.8333, 0.5, 0.2264], ["N", 0.0, 0.8333, 0.2264], ["N", 1.0, 0.3333, 0.2264], ["H", 0.3333, 1.0, 0.2474], ["H", 0.1667, 0.1667, 0.2474], ["H", 0.3333, 0.5, 0.2474], ["H", 0.5, 0.8333, 0.2474], ["H", 0.6667, 0.6667, 0.2474], ["H", 0.6667, 0.1667, 0.2474], ["H", 0.8333, 0.5, 0.2474], ["H", 0.0, 0.8333, 0.2474], ["H", 1.0, 0.3333, 0.2474], ["O", 0.6928, 0.9086, 0.7907], ["Nb", 0.2251, 0.5801, 0.7904], ["Si", 0.3449, 0.4972, 0.6245], ["Nb", 0.908, 0.2149, 0.8877], ["O", 0.8014, 0.1818, 0.8047], ["O", 0.7936, 0.658, 0.6133], ["O", 0.1211, 0.8801, 0.8299], ["O", 0.8117, 0.2761, 0.749], ["O", 0.4956, 0.8174, 0.6764], ["O", 0.7041, 0.3091, 0.957], ["Si", 0.1329, 0.986, 0.6261], ["Si", 0.1641, 0.6483, 0.9506], ["O", 0.6124, 0.8432, 0.8487], ["O", 0.0852, 0.0346, 0.9401], ["O", 0.6574, 0.4896, 0.6578], ["O", 0.2887, 0.2151, 0.9103], ["O", 0.0507, 0.3402, 0.9194], ["O", 0.2472, 0.6567, 0.7132], ["O", 0.6183, 0.0505, 0.6341], ["Nb", 0.6197, 0.4908, 0.7799], ["O", 0.6683, 0.5057, 0.9715], ["O", 0.2491, 0.4464, 0.817], ["O", 0.7835, 0.1293, 0.8593], ["O", 0.5466, 0.4189, 0.9159], ["O", 0.219, 0.7006, 0.8218], ["Nb", 0.0364, 0.9774, 0.8472], ["O", 0.5327, 0.9834, 0.8221], ["O", 0.2142, 0.3542, 0.6145], ["O", 0.0868, 0.944, 0.8837], ["O", 0.9033, 0.0049, 0.8273], ["O", 0.7876, 0.3045, 0.6584], ["Nb", 0.7352, 0.0122, 0.8258], ["O", 0.229, 0.814, 0.6636], ["O", 0.6472, 0.883, 0.9643], ["O", 0.0699, 0.3761, 0.8694], ["O", 0.4814, 0.4393, 0.7525], ["O", 0.5402, 0.1479, 0.9143], ["O", 0.1941, 0.1574, 0.8313], ["Nb", 0.0891, 0.823, 0.6836], ["O", 0.6519, 0.8115, 0.6159], ["O", 0.1686, 0.6297, 0.9178], ["O", 0.4256, 0.5487, 0.6542], ["O", 0.7111, 0.3955, 0.7916], ["O", 0.6427, 0.6505, 0.7977], ["O", 0.191, 0.853, 0.7177], ["O", 0.0082, 0.1048, 0.8758], ["Nb", 0.9688, 0.9789, 0.9087], ["Nb", 0.682, 0.3351, 0.9216], ["O", 0.856, 0.2226, 0.612], ["O", 0.3397, 0.1895, 0.9628], ["Nb", 0.3547, 0.6387, 0.6843], ["O", 0.8288, 0.7656, 0.9638], ["O", 0.4042, 0.537, 0.7105], ["O", 0.2814, 0.1116, 0.6153], ["O", 0.4901, 0.5135, 0.6097], ["O", 0.8527, 0.0608, 0.9137], ["O", 0.4838, 0.0162, 0.9631], ["Nb", 0.6518, 0.6376, 0.6358], ["O", 0.7687, 0.5953, 0.7532], ["Si", 0.5819, 0.7499, 0.7856], ["O", 0.7833, 0.4696, 0.7086], ["Si", 0.423, 0.5442, 0.7432], ["Si", 0.1762, 0.7159, 0.7344], ["O", 0.1251, 0.7566, 0.9636], ["Si", 0.3973, 0.3741, 0.9014], ["O", 0.002, 0.9924, 0.6134], ["O", 0.3602, 0.8608, 0.6078], ["O", 0.4654, 0.3731, 0.807], ["O", 0.8731, 0.7859, 0.8539], ["O", 0.4564, 0.8709, 0.9201], ["O", 0.0436, 0.6649, 0.8643], ["Si", 0.8686, 0.612, 0.7278], ["Nb", 0.8743, 0.6577, 0.879], ["O", 0.24, 0.7238, 0.7648], ["Si", 0.729, 0.2173, 0.629], ["Nb", 0.2161, 0.7172, 0.6289], ["Si", 0.2565, 0.109, 0.936], ["O", 0.8103, 0.0425, 0.6684], ["O", 0.008, 0.6109, 0.7382], ["Nb", 0.325, 0.3434, 0.831], ["O", 0.9197, 0.7457, 0.7076], ["O", 0.6082, 0.7113, 0.9174], ["Nb", 0.8385, 0.3312, 0.7823], ["O", 0.3192, 0.8688, 0.8595], ["O", 0.4383, 0.711, 0.8031], ["O", 0.3968, 0.382, 0.8676], ["O", 0.0344, 0.467, 0.7884], ["O", 0.3343, 0.4756, 0.9102], ["O", 0.3293, 0.6268, 0.6116], ["O", 0.0451, 0.4888, 0.9628], ["Si", 0.443, 0.0036, 0.9315], ["O", 0.2156, 0.5815, 0.6581], ["O", 0.7068, 0.7639, 0.6634], ["Si", 0.0345, 0.3315, 0.9522], ["Nb", 0.5122, 0.7593, 0.9418], ["O", 0.1215, 0.8363, 0.6148], ["Nb", 0.6643, 0.9204, 0.6524], ["Si", 0.1673, 0.7782, 0.8446], ["O", 0.8131, 0.3121, 0.9012], ["Nb", 0.2051, 0.5159, 0.8923], ["O", 0.6582, 0.2971, 0.6139], ["O", 0.538, 0.702, 0.7539], ["O", 0.1703, 0.3377, 0.965], ["O", 0.9699, 0.6352, 0.6654], ["O", 0.808, 0.5518, 0.9207], ["O", 0.3177, 0.6778, 0.9628], ["Nb", 0.8015, 0.4707, 0.6707], ["O", 0.0567, 0.5723, 0.6127], ["O", 0.8507, 0.7848, 0.9092], ["O", 0.2842, 0.5036, 0.7615], ["O", 0.3271, 0.6363, 0.8677], ["Nb", 0.7036, 0.6308, 0.94], ["O", 0.1065, 0.9663, 0.6602], ["O", 0.515, 0.6013, 0.9621], ["Nb", 0.4351, 0.8152, 0.839], ["O", 0.288, 0.9849, 0.9277], ["O", 0.737, 0.5043, 0.8671], ["O", 0.8893, 0.2083, 0.9634]]}, "definitions": "The barrier for holes is the channel's valence edge less the insulator's, and that for electrons is the insulator's conduction edge less the channel's. By our own rule, the glass's valence edge passes over one filled level for every 20 anions, which in oxides usually puts it 0.2 to 0.7 eV under the highest, and with nitrogen can put it further. Its conduction edge passes over up to as many empty levels that are spread over fewer than ten atoms.", "run_times": ["r²SCAN and HSE06 on the channel's crystal (4 atoms): 11 s on 16 vCPUs (Intel Xeon).", "melt, quench and vibrations of the glass with PET-MAD, 6 runs (99 atoms): 994 to 1,351 s each on 4 vCPUs (Intel Xeon).", "r²SCAN relaxation of the glass in the DFT code, 6 runs (99 atoms): 236 to 1,451 s each on 16 vCPUs (AMD EPYC, Intel Xeon).", "levels of the glass in the DFT code, once with HSE06 and twice with dielectric-dependent PBE0, 6 runs (99 atoms): 234 to 504 s each on 16 vCPUs (AMD EPYC, Intel Xeon).", "melt and quench of the insulator on the channel with PET-MAD, 10 runs (286 atoms): 634 to 1,940 s each on 16 vCPUs (AMD EPYC, Intel Xeon).", "r²SCAN relaxation of the stack in the DFT code, 10 runs (376 atoms): 416 to 824 s each on 16 vCPUs (AMD EPYC, Intel Xeon)."]}